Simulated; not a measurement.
{"material": "amorphous Hf₂Si₂O₅N₂", "defect": "W in place of Hf", "method": "These results are calculated by density functional theory, in the hybrid HSE06 unless a key names another functional. The film is modelled by 6 periodic cells, with no surface, which were chosen from 12 for a low energy, a wide gap and few dangling bonds. First the learned potential PET-MAD-S 1.6 quenched them from the melt at about 70 K/ps, with springs to keep hot anions from pairing. r²SCAN then aged each by keeping whichever of over 100 local disturbances lowered it, and r²SCAN+rVV10 relaxed it to zero stress. Plain r²SCAN then relaxed its atoms once more. Each site is a random Hf atom of a cell. The film only relaxes about the defect, and isn't melted or annealed with it, so an impurity that was there during growth may be bonded otherwise. Our plane-wave PAW DFT code relaxed each charge at fixed volume and spin, first in r²SCAN (500 eV) from distorted starts and from the neighbouring charges' structures, and then in HSE06 (450 eV) from the best of those, at Γ. Spin–orbit coupling and zero-point motion are left out. Charged cells have Kumagai and Oba's correction, and vertical levels that of Gake et al., both in our own code, with the film's dielectric constants from perturbation theory in r²SCAN, at Γ in one to three of its cells.", "known_error": "In our tests, mostly on vacancies, H and main-group guests in oxides and nitrides, a site's thermodynamic level in HSE06 moved by 0.05 eV in VASP at the same structures (root mean square), by 0.2 in a cell four times as large, and by 0.2 with 60% more starts, which moved a mean of six sites by 0.1. Most hardly moved, and a few by 1 eV or more. Those starts moved HSE06's vertical levels by 0.4 eV, and formation energies in both HSE06 and r²SCAN by 0.2, apart from two sites in Si₃N₄. Where we compared them, HSE06's gaps of such cells lay from about 1.5 eV under measured ones (SiO₂ and AlN) to about 1 over (Nb₂O₅), so whether a level near an edge is in a real film's gap isn't settled.", "check_against_measurements": "We found no measured level of an identified defect in an amorphous nitride. In HSE06, eleven vertical levels in amorphous oxides were 0.9 eV from measured absorption, photoemission and detrapping energies (root mean square), which misses our bar of 0.6, though an absorption also has the attraction that these leave out. The error in a change was 1.2 eV, against 2.1 for predicting none. HSE06's thermodynamic levels in two silicate glasses failed against redox potentials in melts: under 80% of pairs were in order, and changes were worse than predicting none. A melt compensates each charge and these cells don't, and the errors follow the defect's charge, by about 1 eV for each unit.", "definitions": "A level is the Fermi level at which two relaxed charges are equal in energy, whatever barrier lies between them. A vertical level keeps the atoms of its first charge, and has no attraction between electron and hole. Each method's edges are its own highest filled and lowest empty levels of the same cell with nothing added. They can be tail states, and they and the film's own traps can lie on the miscoordinated atoms that a fast quench leaves. U is the level at which a charge gains an electron less that at which it loses one. It is given only at sites where every carrier is on or beside the defect, and the spin on the W changes in both steps with no bond between anions made or broken, so its mean needn't be the difference of the mean levels. A carrier counts as spread if under about half of it lies in a sphere of 15 atoms' volume. So small a cell can't hold a shallow, hydrogen-like state. A state with no unpaired electron is spin-restricted. Each method has its own state of each charge, which is the lowest that it found, except that one with a spread carrier has to be 0.7 eV lower to count, and one with a carrier trapped elsewhere 0.5 eV. Charges that weren't tried can be lower, as the film itself can trap further carriers. A bond is any contact within 0.45 Å of the covalent radii's sum that no third atom bridges at over 80°. Formation energies have the Fermi level at the method's own valence edge, and exchange atoms with bcc W and hcp Hf. They leave out what the glass itself gained, where undoing the defect shows a gain. If the W held all the change, its formal valence would be the charge plus 4. An atom's spin or share is that in its Voronoi cell.", "charges_tried": ["+2", "+1", "0", "−1"], "site": "5 of 6", "place_angstrom": [5.32, -0.4, 8.41], "bonds_of_the_Hf_that_was_there_in_r2scan": "O at 1.95, N at 2.01, O at 2.06, O at 2.19, O at 2.19, N at 2.44 Å", "the_host_cells_atoms_by_number_of_bonds_in_r2scan": {"Hf": {"4": 2, "5": 2, "6": 10, "7": 6}, "N": {"3": 11, "4": 8, "5": 1}, "O": {"2": 23, "3": 24, "4": 3}, "Si": {"4": 20}}, "structure_before_relaxing_made_from_the_r2scan_host": {"lattice_angstrom": [[10.618, -0.481, -0.106], [-0.513, 11.614, -0.284], [-0.089, -0.256, 11.61]], "positions_angstrom": {"Hf1": [6.09, 10.87, 4.7], "Hf2": [5.88, 0.7, 11.68], "Hf3": [9.76, 3.67, 6.21], "Hf4": [1.76, 4.45, 9.17], "Hf5": [2.47, 8.96, 8.69], "Hf6": [9.91, 1.91, 2.24], "Hf7": [1.46, 0.13, 4.27], "Hf8": [2.86, 9.08, 4.97], "Hf9": [1.27, 7.53, 0.09], "Hf10": [4.61, 1.4, 3.72], "Hf11": [6.99, 8.47, 8.68], "Hf12": [1.08, 6.0, 3.4], "Hf13": [9.9, 6.25, 8.95], "Hf14": [1.81, 0.58, 9.73], "Hf15": [8.43, -0.03, 9.3], "Hf16": [5.89, 6.72, 4.88], "Hf17": [1.42, 6.44, 6.51], "Hf18": [10.07, 9.62, 10.82], "Hf19": [10.38, 9.17, 7.0], "N20": [6.14, 7.63, 6.65], "N21": [10.36, 0.13, 10.39], "N22": [6.43, 0.44, 9.86], "N23": [4.68, 5.22, 5.79], "N24": [2.71, 1.22, 2.49], "N25": [1.7, 9.86, 3.48], "N26": [3.56, 3.17, 3.98], "N27": [1.33, 4.07, 2.5], "N28": [8.08, 9.82, 10.1], "N29": [0.23, 5.09, 7.69], "N30": [3.77, 3.9, 9.77], "N31": [4.62, 10.05, 6.0], "N32": [8.84, 2.13, 9.4], "N33": [4.44, 7.88, 3.98], "N34": [3.41, 7.6, 6.94], "N35": [6.13, 10.68, 0.53], "N36": [3.26, 1.52, 11.28], "N37": [-0.24, 3.24, 0.46], "N38": [10.15, 5.33, 4.83], "N39": [0.63, 1.97, 3.83], "O40": [10.26, 7.29, 3.1], "O41": [2.8, 5.41, 7.72], "O42": [8.35, 2.83, 2.98], "O43": [2.47, 7.1, 2.05], "O44": [5.02, 6.34, 1.87], "O45": [7.47, 2.22, 0.49], "O46": [5.77, 5.27, 11.04], "O47": [8.82, 7.84, 8.15], "O48": [6.4, 3.51, 9.19], "O49": [4.63, 1.17, 7.47], "O50": [4.69, 9.06, 8.51], "O51": [9.15, 0.14, 1.98], "O52": [9.87, 9.94, 2.9], "O53": [4.3, 8.8, 1.39], "O54": [5.83, 2.0, 2.27], "O55": [2.04, 4.97, 5.07], "O56": [7.78, 6.66, 4.2], "O57": [4.47, 3.91, 0.88], "O58": [8.12, 3.71, 7.21], "O59": [2.02, 1.0, 7.81], "O60": [5.23, 5.86, 8.55], "O61": [1.74, 7.43, 4.76], "O62": [2.45, 8.1, 10.43], "O63": [8.56, 4.93, 9.47], "O64": [5.99, 1.1, 5.02], "O65": [6.79, 4.5, 1.77], "O66": [2.13, 4.4, -0.09], "O67": [7.2, 9.95, 3.24], "O68": [10.13, 1.73, 6.39], "O69": [0.36, 5.96, 1.21], "O70": [8.37, 9.26, 0.91], "O71": [1.72, 9.71, 6.63], "O72": [3.01, 10.9, 9.09], "O73": [3.08, 0.7, 5.34], "O74": [7.27, -1.31, 8.09], "O75": [9.26, 10.97, 7.5], "O76": [0.87, 5.91, 10.16], "O77": [10.39, 10.8, 5.43], "O78": [0.55, 10.12, 9.12], "O79": [3.05, 3.07, 6.58], "O80": [-0.44, 8.03, 10.62], "O81": [4.67, 10.92, 3.02], "O82": [0.99, 2.65, 9.65], "O83": [9.69, 7.99, 5.55], "O84": [0.76, 7.8, 7.92], "O85": [1.76, -0.21, 0.22], "O86": [0.51, 9.14, 1.12], "O87": [6.41, 8.04, 10.59], "O88": [8.33, -0.1, 5.69], "O89": [3.76, 11.34, 0.65], "Si90": [7.13, 2.93, 1.91], "Si91": [9.35, 6.81, 4.5], "Si92": [3.2, 1.47, 6.83], "Si93": [5.55, 5.13, 0.95], "Si94": [10.17, 1.83, 10.39], "Si95": [4.04, 7.54, 2.38], "Si96": [8.38, 10.25, 2.23], "Si97": [0.35, 9.21, 2.73], "Si98": [4.81, 8.63, 6.88], "Si99": [9.75, 0.18, 6.35], "Si100": [8.0, 3.52, 8.86], "Si101": [7.07, 9.29, 11.37], "Si102": [0.84, 4.42, 0.93], "Si103": [4.27, 6.06, 7.24], "Si104": [4.78, 10.32, 1.49], "Si105": [3.4, 3.22, 11.27], "Si106": [2.08, 2.71, 3.21], "Si107": [3.43, 4.12, 5.36], "Si108": [5.3, 4.61, 9.61], "Si109": [2.92, 0.67, 0.92], "W110": [5.32, -0.4, 8.41]}}, "gap_in_hse06_ev": 4.62, "gap_in_r2scan_ev": 3.65, "levels": [{"charges": "+2/+1", "above_valence_edge_in_hse06_ev": 2.29, "below_conduction_edge_in_hse06_ev": 2.33, "above_valence_edge_in_r2scan_ev": 1.75}, {"charges": "+1/0", "above_valence_edge_in_hse06_ev": 2.74, "below_conduction_edge_in_hse06_ev": 1.88, "above_valence_edge_in_r2scan_ev": 2.1}, {"charges": "0/−1", "above_valence_edge_in_hse06_ev": 3.52, "below_conduction_edge_in_hse06_ev": 1.1, "above_valence_edge_in_r2scan_ev": 2.93}], "vertical_levels": [{"from_charge": "+2", "to_charge": "+1", "above_valence_edge_in_hse06_ev": 3.51, "below_conduction_edge_in_hse06_ev": 1.11}, {"from_charge": "+1", "to_charge": "+2", "above_valence_edge_in_hse06_ev": 1.07, "below_conduction_edge_in_hse06_ev": 3.55}, {"from_charge": "+1", "to_charge": "0", "above_valence_edge_in_hse06_ev": 3.91, "below_conduction_edge_in_hse06_ev": 0.71}, {"from_charge": "0", "to_charge": "+1", "above_valence_edge_in_hse06_ev": 1.63, "below_conduction_edge_in_hse06_ev": 2.99}, {"from_charge": "0", "to_charge": "−1", "above_valence_edge_in_hse06_ev": 4.28, "below_conduction_edge_in_hse06_ev": 0.34}, {"from_charge": "−1", "to_charge": "0", "above_valence_edge_in_hse06_ev": 2.73, "below_conduction_edge_in_hse06_ev": 1.89}], "u_by_charge_in_hse06_ev": {"+1": 0.45, "0": 0.79}, "states_in_hse06": [{"charge": "+2", "unpaired_electrons": 0, "lowest_of_the_charges_tried_at_fermi_levels": "below 2.29 eV", "formation_energy_in_r2scan_ev": 1.25, "correction_included_in_hse06_ev": 0.38, "bonds_of_the_added_W": "N at 1.80, O at 1.82, O at 1.88, O at 1.92, O at 2.13, N at 2.35 Å", "unpaired_electrons_tried_in_either_method": [0], "starts": {"HSE06": 1, "r²SCAN": 7}, "largest_force_ev_per_angstrom": 0.042, "relaxed_positions_of_atoms_that_moved_over_0.15_angstrom": {"Hf1": [6.23, 11.03, 4.76], "Hf2": [5.71, 0.69, 11.67], "Hf11": [6.97, 7.99, 8.84], "Hf15": [8.39, 0.02, 9.11], "N21": [10.25, 0.11, 10.29], "N22": [6.27, 0.31, 9.73], "N28": [7.91, 9.77, 9.88], "N34": [3.6, 7.78, 7.19], "N39": [0.65, 2.03, 3.99], "O42": [8.26, 2.75, 2.89], "O45": [7.28, 2.23, 0.34], "O50": [5.48, 9.35, 8.38], "O54": [5.76, 1.91, 2.15], "O68": [10.17, 1.69, 6.59], "O70": [8.42, 9.47, 0.77], "O72": [3.28, 10.74, 8.75], "O74": [7.08, -0.2, 7.37], "O75": [9.06, 10.83, 7.33], "O77": [10.53, 10.81, 5.5], "O87": [6.47, 7.91, 10.79], "O88": [8.62, 0.05, 5.21], "Si98": [5.03, 8.72, 6.89], "W110": [5.43, -0.25, 8.24]}}, {"charge": "+1", "unpaired_electrons": 1, "carriers": "on or beside the defect", "lowest_of_the_charges_tried_at_fermi_levels": "above 2.29 eV and below 2.74 eV", "formation_energy_in_r2scan_ev": 3.0, "correction_included_in_hse06_ev": 0.09, "bonds_of_the_added_W": "O at 1.83, N at 1.86, O at 1.94, O at 2.10, O at 2.14, N at 2.29 Å", "atoms_with_most_spin": [{"atom": "W110", "spin": 0.66}], "unpaired_electrons_tried_in_either_method": [1], "starts": {"HSE06": 1, "r²SCAN": 8}, "largest_force_ev_per_angstrom": 0.031, "relaxed_positions_of_atoms_that_moved_over_0.15_angstrom": {"Hf1": [6.28, 11.11, 4.85], "Hf2": [5.68, 0.63, 11.59], "Hf11": [6.91, 7.89, 8.92], "Hf15": [8.35, -0.02, 9.11], "Hf17": [1.59, 6.45, 6.6], "N20": [6.01, 7.37, 6.68], "N21": [10.28, 0.06, 10.28], "N22": [6.28, 0.15, 9.76], "N28": [7.9, 9.71, 9.9], "N34": [3.5, 7.75, 7.18], "N39": [0.63, 2.04, 3.98], "O41": [2.97, 5.48, 7.8], "O42": [8.24, 2.7, 2.85], "O45": [7.2, 2.24, 0.31], "O47": [8.7, 7.6, 8.2], "O50": [5.43, 9.26, 8.39], "O51": [9.29, 0.19, 1.94], "O54": [5.74, 1.89, 2.18], "O60": [5.37, 5.94, 8.69], "O64": [6.01, 1.26, 5.02], "O68": [10.27, 1.74, 6.59], "O70": [8.41, 9.44, 0.81], "O74": [7.11, -0.18, 7.36], "O75": [9.09, 10.85, 7.32], "O77": [10.54, 10.83, 5.47], "O87": [6.44, 7.89, 10.87], "O88": [8.66, 0.17, 5.24], "Si90": [7.03, 2.84, 1.81], "Si103": [4.47, 6.19, 7.28], "W110": [5.37, -0.34, 8.21]}}, {"charge": "0", "unpaired_electrons": 0, "carriers": "on or beside the defect", "lowest_of_the_charges_tried_at_fermi_levels": "above 2.74 eV and below 3.52 eV", "formation_energy_in_r2scan_ev": 5.1, "bonds_of_the_added_W": "O at 1.84, N at 1.89, O at 2.03, O at 2.08, O at 2.16, N at 2.28 Å", "other_minima": [{"uncorrected_energy_over_this_in_hse06_ev": 0.29, "unpaired_electrons": 2}], "unpaired_electrons_tried_in_either_method": [0, 2], "starts": {"HSE06": 2, "r²SCAN": 15}, "largest_force_ev_per_angstrom": 0.026, "relaxed_positions_of_atoms_that_moved_over_0.15_angstrom": {"Hf1": [6.32, 11.18, 4.94], "Hf2": [5.64, 0.6, 11.56], "Hf3": [9.98, 3.66, 6.19], "Hf5": [2.47, 9.17, 8.62], "Hf11": [6.99, 7.86, 8.94], "Hf13": [10.05, 6.21, 8.92], "Hf15": [8.29, -0.02, 9.11], "Hf16": [5.87, 6.6, 4.77], "Hf17": [1.69, 6.49, 6.63], "N20": [6.01, 7.31, 6.66], "N21": [10.25, 0.08, 10.3], "N22": [6.25, 0.05, 9.78], "N28": [7.93, 9.7, 9.94], "N29": [0.41, 5.13, 7.7], "N34": [3.54, 7.73, 7.16], "N39": [0.62, 2.05, 3.99], "O41": [3.04, 5.45, 7.81], "O42": [8.23, 2.66, 2.83], "O45": [7.15, 2.23, 0.29], "O46": [5.89, 5.15, 11.1], "O47": [8.81, 7.69, 8.16], "O49": [4.52, 0.99, 7.44], "O50": [5.64, 9.21, 8.35], "O51": [9.32, 0.19, 1.94], "O54": [5.71, 1.89, 2.19], "O57": [4.38, 4.02, 0.98], "O58": [8.31, 3.7, 7.15], "O60": [5.41, 5.93, 8.69], "O62": [2.49, 8.24, 10.38], "O64": [5.99, 1.29, 5.03], "O67": [7.23, 10.16, 3.28], "O68": [10.36, 1.75, 6.63], "O70": [8.39, 9.43, 0.86], "O72": [3.03, 11.04, 9.14], "O74": [7.07, -0.19, 7.38], "O75": [9.09, 10.86, 7.34], "O76": [1.03, 5.94, 10.15], "O87": [6.47, 7.88, 10.88], "O88": [8.68, 0.27, 5.3], "Si90": [7.0, 2.81, 1.8], "Si98": [4.98, 8.65, 6.93], "Si99": [9.89, 0.25, 6.32], "Si103": [4.53, 6.18, 7.26], "W110": [5.26, -0.48, 8.25]}}, {"charge": "−1", "unpaired_electrons": 1, "carriers": "on or beside the defect", "lowest_of_the_charges_tried_at_fermi_levels": "above 3.52 eV", "formation_energy_in_r2scan_ev": 8.03, "correction_included_in_hse06_ev": 0.17, "bonds_of_the_added_W": "O at 1.90, N at 1.96, O at 2.09, O at 2.13, O at 2.18, N at 2.28 Å", "atoms_with_most_spin": [{"atom": "W110", "spin": 0.75}], "other_minima": [{"uncorrected_energy_over_this_in_hse06_ev": 0.55, "unpaired_electrons": 3}], "unpaired_electrons_tried_in_either_method": [1, 3], "starts": {"HSE06": 2, "r²SCAN": 21}, "largest_force_ev_per_angstrom": 0.018, "relaxed_positions_of_atoms_that_moved_over_0.15_angstrom": {"Hf1": [6.34, 11.19, 5.0], "Hf2": [5.66, 0.6, 11.53], "Hf3": [9.99, 3.67, 6.18], "Hf5": [2.47, 9.18, 8.62], "Hf11": [7.0, 7.84, 8.97], "Hf13": [10.05, 6.22, 8.91], "Hf15": [8.27, -0.03, 9.11], "Hf16": [5.85, 6.6, 4.78], "Hf17": [1.69, 6.5, 6.63], "N20": [5.98, 7.3, 6.66], "N21": [10.24, 0.08, 10.31], "N22": [6.28, 0.09, 9.78], "N28": [7.94, 9.68, 9.95], "N29": [0.41, 5.14, 7.7], "N31": [4.78, 9.98, 5.95], "N34": [3.52, 7.71, 7.15], "N39": [0.62, 2.04, 3.97], "O41": [3.04, 5.45, 7.81], "O42": [8.25, 2.7, 2.84], "O45": [7.15, 2.24, 0.32], "O46": [5.9, 5.14, 11.09], "O47": [8.8, 7.68, 8.16], "O48": [6.45, 3.52, 9.03], "O49": [4.49, 1.05, 7.5], "O50": [5.67, 9.16, 8.38], "O57": [4.38, 4.01, 0.97], "O58": [8.31, 3.71, 7.14], "O60": [5.4, 5.92, 8.69], "O64": [6.0, 1.29, 5.06], "O67": [7.23, 10.15, 3.31], "O68": [10.38, 1.77, 6.61], "O70": [8.39, 9.43, 0.88], "O72": [2.98, 11.05, 9.16], "O74": [7.13, -0.23, 7.38], "O75": [9.13, 10.87, 7.35], "O76": [1.02, 5.93, 10.14], "O87": [6.48, 7.87, 10.91], "O88": [8.71, 0.29, 5.3], "Si90": [7.01, 2.83, 1.82], "Si98": [4.96, 8.65, 6.96], "Si99": [9.92, 0.26, 6.33], "Si103": [4.53, 6.17, 7.25], "W110": [5.24, -0.53, 8.23]}}]}